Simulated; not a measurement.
{"formula": "Ba4B2ON4", "space_group": "Cmce", "property": "elastic stiffness", "method": {"name": "r²SCAN, from the stresses under strains of about 1% with the atoms relaxed, at 0 K", "program": "dft", "known_error": "In our tests of r²SCAN on semiconductors and insulators without moments, the bulk modulus was typically 6% from the measured one (167 crystals), and the shear modulus 4%, mostly too high (57)."}, "notes": ["The constants are the independent ones, in Voigt's notation, with x along a and y in the plane of a and b.", "The first three moduli are a polycrystal's, as Hill's means of Reuss's and Voigt's bounds, and they give the sound speeds and the Debye temperature. The hydrostatic bulk modulus is a single crystal's, in the limit of zero pressure. The minimum conductivity is Cahill's estimate of what vibrations alone would carry in the same solid fully disordered, at high temperature, and isn't the crystal's.", "An elastically stable crystal can still have unstable vibrations.", "The remaining notes are on the crystal's structure and ground state.", "The gap in r²SCAN is typically 20 to 30% too narrow, by our tests."], "caution": "Some of these results are doubtful; see the notes after them.", "structure": {"cell": {"a": 15.813, "b": 7.295, "c": 7.323}, "sites": [["Ba", "8d", 0.1741, 0, 0], ["Ba", "8f", 0, 0.1936, 0.3065], ["B", "8d", 0.3623, 0, 0], ["O", "4a", 0, 0, 0], ["N", "16g", 0.1342, 0.13, 0.6289]], "relaxed_in": "r²SCAN", "starting_structure": "a measured one from the Crystallography Open Database"}, "values": {"bulk_modulus_GPa": 58.6, "shear_modulus_GPa": 18.2, "young_modulus_GPa": 49.5, "poisson_ratio": 0.36, "elastically_stable": true, "elastic_constants_GPa": {"C11": 98.3, "C12": 40.4, "C13": 41.5, "C22": 91.4, "C23": 42.1, "C33": 90.1, "C44": 38.3, "C55": 11.6, "C66": 6.7}, "density_g_per_cm3": 5.06, "hydrostatic_bulk_modulus_GPa": 58.6, "bulk_modulus_bounds_GPa": [58.6, 58.6], "shear_modulus_bounds_GPa": [14.7, 21.7], "universal_anisotropy_index": 2.4, "bulk_over_shear_modulus": 3.22, "young_moduli_along_x_y_z_GPa": [73.0, 66.2, 64.2], "linear_compressibilities_along_x_y_z_per_TPa": [5.25, 5.89, 5.93], "longitudinal_sound_speed_km_per_s": 4.05, "transverse_sound_speed_km_per_s": 1.9, "mean_sound_speed_km_per_s": 2.14, "debye_temperature_K": 238, "minimum_lattice_thermal_conductivity_W_per_m_K": 0.61}, "measured": ["Measured on Ba4(BN2)2O (orthorhombic): density 5.081 g/cm³ (calculated from X-ray cell)."], "ground_state": {"method": "r²SCAN", "program": "dft", "energy_above_hull_meV_per_atom": 0, "magnetic_order": "none"}, "notes_on_the_results": {"notes": ["The crystal is so anisotropic that its polycrystal's shear modulus, and what follows from that, is only a rough guide."]}, "run_times": {"this_property": ["r²SCAN relaxation in a fixed cell for the elastic constants, 7 runs (22 atoms, 48 k-points): from 9 s (2 steps) to 19 s (5 steps) on 16 vCPUs (AMD EPYC), summing to 1.8 min."]}}